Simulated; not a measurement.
{"formula": "La2Al3Si2", "space_group": "C2/m", "property": "Bader charges", "method": {"name": "r²SCAN, with Bader's analysis of the density", "program": "our DFT code", "known_error": "In our tests on over 100 crystals, our DFT code's and VASP's mean charges of an element differed by 0.01 e in the median, and by about 0.3 e at most, in perchlorates, where our DFT code's match a calculation with all the electrons."}, "notes": ["Sites are numbered by element in the order of the structure's list, and are given only where an element's atoms differ by 0.05 e or more.", "A Bader charge is not an oxidation state: in a salt it's usually smaller, and in an alloy it also counts how the atoms share the space.", "Our own script averages the atoms' charges, and gives any maximum of the density on a bond between two like atoms of a non-metal or metalloid to those atoms.", "Electrons between the atoms, as in an electride, count as an atom's unless the density has a maximum there."], "structure": {"cell": {"a": 10.736, "b": 4.226, "c": 6.853, "beta": 102.83}, "sites": [["La", "4i", 0.3774, 0, 0.6751], ["Al", "2a", 0, 0, 0], ["Al", "4i", 0.3084, 0, 0.1296], ["Si", "4i", 0.0868, 0, 0.6471]], "relaxed_in": "r²SCAN", "starting_structure": "a calculated one from the Alexandria database"}, "values": {"mean_charges_e": {"La": 1.22, "Al": 0.2, "Si": -1.52}, "charges_of_unlike_sites_e": {"Al1": 0.12, "Al2": 0.24}, "mean_basin_volumes_Å3": {"La": 22.6, "Al": 18.6, "Si": 25.3}}, "ground_state": {"method": "r²SCAN", "program": "our DFT code", "energy_above_hull_meV_per_atom": 143, "magnetic_order": "none"}, "run_times": {"this_property": ["Our DFT code, r²SCAN single point with Bader charges (7 atoms, 576 k-points): 16 s on 4 vCPUs (AMD EPYC)."]}}